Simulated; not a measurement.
{"formula": "In3GaO6", "space_group": "R-3", "property": "orbital make-up of the electronic states", "method": {"name": "r²SCAN, with Löwdin's projections of the states", "program": "our DFT code", "known_error": "In our tests on 61 crystals, our DFT code and VASP agreed within 0.05 eV on a centre and 1 point on a share nine times in ten, but another choice of orbitals often changes a share by 10 to 60% of itself, and typically moves a centre by 0.1 eV, or by 0.3 for an early metal's d and 0.7 for a metal's p."}, "notes": ["Our DFT code projects the states on free atoms' orbitals, made orthogonal by Löwdin's method, and our own script averages over energy, so counts and shares are approximate.", "A shell's centre is the mean energy of the middle 80% of its filled states, over all its element's atoms, and its marks are the means around their 10% and 90% points. Its count includes its share of the bonds, so a formally empty shell has one too.", "What a shell has below the lowest energy that is counted, as in the 2s bands of N, O and F, is left out, so its count can be short.", "Energies are from the valence-band top, and states are counted down to −12 eV, or −17 for In 5s and Ga 4s. A shell may have gaps between its marks, so its centre is a mean and needn't be a level. Weight in a distant band can pull a mark far out, and the centre too.", "The shares of the highest filled and the lowest empty state are means over any states that are degenerate with them. Those within 0.3 eV can differ, since a flatter band nearby can outweigh that state.", "The rest of the states lies in shells that aren't named, such as most elements' outer s, or in no orbital, as between the atoms.", "These states are calculated without spin–orbit coupling, which would split In 5p.", "The remaining notes are on the crystal's structure and ground state.", "The gap of an oxide of Zn, Cd, In or tetravalent Sn in r²SCAN is often half the real one."], "structure": {"cell": {"a": 8.94, "c": 10.577}, "sites": [["In", "18f", 0.0426, 0.2667, 0.2067], ["Ga", "3a", 0, 0, 0], ["Ga", "3b", 0, 0, 0.5], ["O", "18f", 0.0241, 0.2036, 0.4026], ["O", "18f", 0.0267, 0.185, 0.883]], "relaxed_in": "r²SCAN", "starting_structure": "a calculated one from the Alexandria database"}, "values": {"filled_shells": {"In 5s": {"electrons_per_atom": 0.5, "centre_eV": -4.49, "lower_mark_eV": -5.6, "upper_mark_eV": -2.6}, "In 5p": {"electrons_per_atom": 0.7, "centre_eV": -2.77, "lower_mark_eV": -4.5, "upper_mark_eV": -1.2}, "Ga 4s": {"electrons_per_atom": 0.5, "centre_eV": -5.35, "lower_mark_eV": -6.1, "upper_mark_eV": -3.3}, "Ga 4p": {"electrons_per_atom": 0.7, "centre_eV": -3.18, "lower_mark_eV": -4.9, "upper_mark_eV": -1.4}, "O 2p": {"electrons_per_atom": 4.9, "centre_eV": -1.96, "lower_mark_eV": -4.7, "upper_mark_eV": -0.3}}, "shares_within_0.3_eV_of_the_valence_band_top_percent": {"O 2p": 96, "the rest": 4}, "shares_within_0.3_eV_of_the_conduction_band_bottom_percent": {"In 5s": 52, "Ga 4s": 9, "O 2p": 7, "In 5p": 3, "Ga 4p": 1, "the rest": 28}, "shares_of_the_highest_filled_state_percent": {"O 2p": 96, "the rest": 3}, "shares_of_the_lowest_empty_state_percent": {"In 5s": 58, "Ga 4s": 10, "O 2p": 2, "the rest": 30}}, "ground_state": {"method": "r²SCAN", "program": "our DFT code", "energy_above_hull_meV_per_atom": 20, "magnetic_order": "none"}, "run_times": {"this_property": ["Our DFT code, r²SCAN single point with density of states (20 atoms, 4×4×4 k-mesh, 9×9×9 k-mesh for the density of states): 17 s on 16 vCPUs (AMD EPYC)."]}}